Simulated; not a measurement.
{"formula": "Ca2N2S", "space_group": "C2/c", "property": "magnetic ground state among collinear orders", "method": {"name": "r²SCAN", "program": "dft", "known_error": "On insulators without a U in our tests, it told rightly whether a magnet has a net moment or is an antiferromagnet in 124 of 135, missed measured ordered moments by 0.4 μB on average, and gave an order to 9 of 22 that really have none. Its competing phases and elements may have used any of our builds. Put on one zero, their energies agreed within 0.13 meV per atom in nine of ten, but about one magnetic run in fifty ended in another state."}, "notes": ["The moments are spins alone, and a site's is that within a sphere whose radius is about 0.4 of its atom's shortest bond."], "caution": "Some of these results are doubtful; see the notes after them.", "structure": {"cell": {"a": 13.228, "b": 3.955, "c": 6.819, "beta": 103.33}, "sites": [["Ca", "8f", 0.1297, 0.2848, 0.1379], ["N", "8f", 0.2276, 0.1404, 0.5407], ["S", "4e", 0, 0.7678, 0.25]], "relaxed_in": "r²SCAN", "starting_structure": "a calculated one from the Alexandria database"}, "values": {"magnetic_order": "antiferromagnetic", "kind_of_order_is_decided_in_this_method": true, "net_moment_μB_per_formula_unit": 0.0, "site_moments_μB": {"N": [0.29, -0.29]}, "list_of_orders": [{"order": "the ground state's order (spins opposed in all of the N–N pairs at 3.23 Å, half at 3.42 Å, half at 6.03 Å and none at 6.18 Å)", "energy_meV_per_magnetic_atom": -62}, {"order": "spins opposed in all of the N–N pairs at 3.23 Å, half at 3.42 Å, half at 6.03 Å and all at 6.18 Å", "energy_meV_per_magnetic_atom": -60}, {"order": "spins opposed in none of the N–N pairs at 3.23 Å, all at 3.42 Å, all at 6.03 Å and none at 6.18 Å", "energy_meV_per_magnetic_atom": -3.7}, {"order": "spins opposed in none of the N–N pairs at 3.23 Å, all at 3.42 Å, none at 6.03 Å and none at 6.18 Å", "energy_meV_per_magnetic_atom": -2.6}, {"order": "parallel spins", "energy_meV_per_magnetic_atom": 0}]}, "ground_state": {"method": "r²SCAN", "program": "dft", "energy_above_hull_meV_per_atom": 39}, "notes_on_the_results": {"notes": ["By their coarse meshes of k-points, the list's energies can be several meV off.", "Spins are parallel out to 1.25 Å, and opposed in all of the N–N pairs at 3.22 Å and in half at 3.41 Å.", "This is the lowest state found from seven collinear starts. The list's distances and energies, per N, are from rougher runs with fewer k-points, on the structure relaxed from parallel spins. With the two compared states relaxed and with the full k-points, this state lies 66 meV per N below parallel spins. The list leaves out further states, from +2.0 up. In the list, the states at −3.7, −2.6 and 0 are metals.", "In its magnetic order, a distortion shifts atoms by up to 0.03 Å, which is averaged out in the structure that is given.", "Where a spin is spread over several atoms, as here, the gap in r²SCAN was typically about half of HSE06's in our tests."]}}